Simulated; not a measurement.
{"formula": "Sb2O3", "space_group": "Fd-3m", "property": "relaxed structure and formation energy", "method": {"name": "r²SCAN+rVV10", "program": "our DFT code", "known_error": "On crystals of molecules or chains in our tests, it missed measured formation enthalpies by 0.07 eV per atom and volumes by 3% on average. Its competing phases and elements may have used any of our builds. Put on one zero, their energies agreed within 0.13 meV per atom in nine of ten, but about one magnetic run in fifty ended in another state."}, "notes": ["A learned potential took the relaxation's first steps, and DFT finished it. No distortion of lower symmetry was looked for, except any that an order of spins or orbitals brings, so the crystal may be unstable against one.", "The values with spin–orbit coupling rest on a further run, with no atom moved. All the others leave it out. In our tests on six compounds, our DFT code and VASP differed by 0.01 eV per atom on average in the coupling's effect on the formation energy.", "The hull is built from a list of measured and predicted phases of these elements, in the same method. Most of those were relaxed by a learned potential and then loosely by DFT, which in a few left the potential's cell as it was.", "The cohesive energy is relative to free atoms, and not to free molecules.", "The formation energy is relative to rhombohedral Sb and O₂ molecules.", "In a crystal of molecules, the gap in r²SCAN+rVV10 was typically 35 to 45% narrower than by G₀W₀ in our tests."], "structure": {"origin_choice": 2, "cell": {"a": 11.096}, "sites": [["Sb", "32e", 0.2409, 0.2409, 0.2409], ["O", "48f", 0.3123, 0.125, 0.125]], "relaxed_in": "r²SCAN+rVV10", "before_relaxation": {"source": "a measured one from the Crystallography Open Database", "space_group": "Fd-3m", "origin_choice": 2, "cell": {"a": 11.152}, "sites": [["Sb", "32e", 0.2397, 0.2397, 0.2397], ["O", "48f", 0.3113, 0.125, 0.125]]}}, "values": {"formation_energy_eV_per_atom": -1.446, "energy_above_hull_meV_per_atom": 0, "cohesive_energy_eV_per_atom": 4.27, "band_gap_eV": 3.4, "gap_is_direct": false, "least_direct_gap_eV": 3.63, "density_g_per_cm3": 5.67, "volume_Å3_per_atom": 17.08, "magnetic_order": "none", "formation_energy_with_spin_orbit_eV_per_atom": -1.431, "band_gap_with_spin_orbit_eV": 3.31, "least_direct_gap_with_spin_orbit_eV": 3.56, "dimensions_of_bonding": 0, "is_polar": false, "nearest_neighbours_Å": {"Sb–O": 1.98}, "neighbours": {"Sb": "3 O at 1.98 Å [SbO₃ trigonal pyramid]", "O": "2 Sb at 1.98 Å (133° apart)"}, "shortest_distances_of_other_pairs_Å": {"Sb–Sb": 3.64}, "lowest_mixture_of_other_formulas": [{"formula": "SbO2", "space_group": "C2/c", "share_of_atoms": 0.9, "formation_energy_eV_per_atom": -1.571, "structure_is_from": "the Materials Project"}, {"formula": "Sb", "share_of_atoms": 0.1}], "energy_above_that_mixture_meV_per_atom": -32}, "measured": ["Measured at an unlisted temperature: a = 11.152 Å (Svensson, Acta Crystallographica B, 1975; COD 9007609). The relaxed volume is 1.5% smaller. In the measured cell, the relaxed fractional coordinates put every atom within 0.03 Å of its measured place.", "The measured enthalpy of formation is −1.484 eV per atom, at room temperature, taken here to be of the form with space group Fd-3m (quoted by Friedrich et al., arXiv:1811.08952, 2018).", "The measured optical gap is about 4 eV, for indirect transitions, at an unstated temperature, by optical measurements, taken here to be of the form with space group Fd-3m (quoted by Carey et al., Journal of Solid State Chemistry, 2014).", "The measured bulk modulus is 20 ± 2 GPa, fitted to data below 3.5 GPa, at room temperature, by x-ray diffraction under pressure, on a powder (Pereira et al., Physical Review B, 2012).", "The measured linear thermal expansion is 14.9 × 10⁻⁶/K, in the linear range up to 300 K, by neutron diffraction, on a powder (Moseley et al., Crystals, 2023).", "The measured refractive index is 2.087, for visible light (assessed by Fleischer et al., U.S. Geological Survey Bulletin 1627, 1984).", "A measured enthalpy of formation is usually for about 298 K, and from the elements in their standard states. It includes zero-point motion and the heat that the compound and its elements take up from 0 K, which a calculated formation energy leaves out.", "Measured: band gap 4.2 eV (senarmontite).", "Measured on Sb2O3 (phase not stated): cohesive energy 4.0547 eV per atom (0 K).", "Measured on Sb2O3 (phase not stated): cohesive energy 4.14 eV per atom (heats of formation).", "Measured: density 5.5 g/cm³ (senarmontite, single crystal).", "Measured: density 5.583 g/cm³ (senarmontite, 299 K, X-ray cell volume).", "Measured: density 5.58 g/cm³ (senarmontite).", "Measured: formation enthalpy -708.8 kJ/mol (cubic, 298 K).", "Measured: formation enthalpy -721 kJ/mol (β, cubic).", "Measured: formation enthalpy -166.6 kcal/mol (II, octahedral, 298 K).", "Measured on Sb2O3 (orthorhombic, Pccn): optical gap 3.3 eV.", "Measured: optical gap 4.0 eV (roughly, for indirect transitions, at an unstated temperature, by optical measurements).", "Measured on Sb2O3 (Pccn): optical gap 3.32 eV (taking the transition as direct, at an unstated temperature, by diffuse reflectance, on a powder).", "Measured: volume 17.17 Å³/atom (diffraction).", "Measured: volume 17.10 Å³/atom (diffraction)."], "notes_on_the_results": {"notes": ["Through its 3 O, Sb shares corners with 3 Sb (Sb–O–Sb 133°).", "The strongest bonds, judged by their lengths, form separate Sb₄O₆ groups, and the shortest contact between those is Sb–O at 2.89 Å.", "Another structure of this formula, a measured one (COD 9007587) in space group Pccn, whose strongest bonds, judged by their lengths, form a three-dimensional network, lies 4 meV per atom below the crystal, which counts as a tie, and its volume is about 4% smaller.", "No moments survive from a start with parallel spins.", "The band gap is indirect, from a point near k = (0.62, 0.62, 0) to Γ. The least direct gap lies at a point near k = (0.21, 0.01, 0). Here k is in the reciprocal axes of the conventional cell."]}, "run_times": {"relaxation_and_ground_state": ["Our DFT code, r²SCAN+rVV10 single point, 2 runs (20 atoms): 4 s (16 k-points) and 9 s (3×3×3 k-mesh, spin-polarised) on 4 vCPUs (AMD EPYC).", "Our DFT code, r²SCAN+rVV10 relaxation (20 atoms, 3×3×3 k-mesh, 7 steps): 9 s on 4 vCPUs (AMD EPYC).", "Our DFT code, r²SCAN+rVV10 relaxation (20 atoms, 5×5×5 k-mesh, 2 steps): 5 s on 16 vCPUs (Intel Xeon).", "Our DFT code, r²SCAN+rVV10 single point with band energies (20 atoms, 3×3×3 k-mesh, bands at 21 k-points): 16 s on 16 vCPUs (Intel Xeon).", "Our DFT code, r²SCAN+rVV10 single point with band energies, 3 runs (20 atoms, 3×3×3 k-mesh): from 6 s (bands at 13 k-points) to 6 s (bands at 15 k-points) on 4 vCPUs (AMD EPYC), summing to 18 s.", "Our DFT code, r²SCAN+rVV10+SOC single point with band energies (20 atoms, 16 k-points, bands at 9 k-points): 9 s on 16 vCPUs (Intel Xeon).", "Together these used 11 vCPU-minutes."]}}